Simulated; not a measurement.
{"formula": "MgZn3Sb3", "space_group": "R-3", "property": "optical response and colour of a metal", "method": {"name": "r²SCAN", "program": "dft", "known_error": "In our tests on 21 metals, its reflectance near 633 nm missed the measured one by 4 percentage points in the median, but by 19 to 28 in copper, TiN and AuAl₂, and in an earlier test by 38 in VN."}, "notes": ["The spectrum is that of independent particles, without local fields or spin–orbit coupling. The free electrons' damping isn't calculated, but taken as 0.1 eV. The transitions between bands are smeared by 0.1 eV, and their lifetimes, which would smooth peaks and dips, are left out.", "A reflectance is a flat surface's at normal incidence, and the colour is that of its mirror reflection in daylight. They and ε are means over polarisations. The film is free-standing and has that mean ε, and the sunlight is AM1.5G. The sphere is far smaller than the wavelength, and a value for a range is a mean over photon energy.", "The lowest plasmon is taken as the first energy at which ε₁ rises through zero with an ε₂ under 2, or under 5 if that zero is sharp. The strongest peak of energy loss can lie far higher. Over 8 eV ε₁ often grazes zero, so the plasmon can be many eV wide, and another zero could have counted. Its energy hasn't been tested against measurement."], "values": {"unscreened_plasma_energy_of_free_electrons_eV": 3.33, "least_unscreened_plasma_energy_over_polarisations_eV": 2.57, "polarisation_of_plasmon_and_onset": "across c", "lowest_plasmon_eV": 13.87, "interband_onset_eV": null, "reflectance_percent": {"450 nm": 47, "550 nm": 40, "633 nm": 38, "650 nm": 38}, "permittivity_at_633_nm": {"ε1": 12, "ε2": 9.6}, "interband_ε2": {"0.5 eV": 23, "0.75 eV": 16, "1 eV": 10, "1.25 eV": 8.7, "1.5 eV": 7.1, "2 eV": 9.7, "3 eV": 21, "5 eV": 9.3}, "colour_CIELAB": {"L*": 70, "a*": 1, "b*": -7, "C*": 7}, "sunlight_absorbed_by_an_opaque_piece_percent": 57, "daylight_through_a_10_nm_film_percent": 34, "width_of_hyperbolic_range_eV": 0.0, "absorption_of_a_small_sphere_in_water_um2_per_um3": {"400 to 700 nm": 8.0, "700 to 1350 nm": 7.6}, "mean_interband_ε2_from_800_to_2500_nm": 13}, "structure": {"cell": {"a": 7.349, "c": 21.882}, "sites": [["Mg", "6c", 0, 0, 0.1639], ["Zn", "18f", 0.0015, 0.3283, 0.9638], ["Sb", "18f", 0.001, 0.3396, 0.0879]], "relaxed_in": "r²SCAN", "starting_structure": "a calculated one from the Alexandria database"}, "ground_state": {"method": "r²SCAN", "program": "dft", "energy_above_hull_meV_per_atom": 46, "magnetic_order": "none"}, "notes_on_the_results": {"notes": ["The free electrons' plasma energy is 3.33 eV (3.6 across c and 2.6 along c). The plasmon is given for light polarised across c, where the crystal conducts best. That polarisation's ε₁ first rises through zero at 1.10 eV, but with an ε₂ of 13 that is too damped to count as a plasmon. The lowest zero that is sharp, or has little loss, is the plasmon at 13.87 eV.", "Up to 8 eV, the mean ε₂ of the transitions between bands has a local peak of 23 at 3.3 eV. For light polarised across c, the ε₂ of the transitions between bands is already over 1 at 0.3 eV, the lowest energy that is looked at, so no onset is given. A clear window, in which it stays under 1 just above the plasmon, is looked for only where the plasmon lies under 5 eV.", "At 633 nm, depending on the polarisation, it reflects 37% across c and 41% along c, a contrast of 4 points.", "Between 0.5 and 5 eV, a small sphere of it in water absorbs with its most prominent peak at 1.28 eV, where its cross-section for each volume is 8.6 μm² per μm³ and ε is 1.7 + 10i for the polarisation that absorbs most. By 5 eV that cross-section has risen further, to 52. The sphere's plasmon needs ε₁ near −3.5 and a small ε₂.", "From 0.94 eV to 1.09 eV, ε₁ is negative for one polarisation and positive for another, and that is the widest of several such stretches. But to count as hyperbolic it has to be larger in size than ε₂ in both, and no such range is 0.05 eV wide. Within that stretch it comes nearest at 0.98 eV, where ε is −2.6 + 13i across c and 1.6 + 8.2i along c."]}, "run_times": {"this_property": ["r²SCAN single point with independent-particle optics (14 atoms, 200 k-points, 187 bands, k·p interpolation between the k-points): 67 s on 16 vCPUs (AMD EPYC)."]}}